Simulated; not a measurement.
{"formula": "Mn(CO3)2", "space_group": "P2_1/c", "property": "lattice thermal conductivity", "of": {"temperature_K": 300}, "method": {"name": "the phonons' Boltzmann equation with three-phonon, four-phonon and isotope scattering but none by spins, and wave-like tunnelling between branches, on forces from r²SCAN+U", "program": "The DFT code, phono3py 4.13 and FourPhonon 1.3, with our own scripts for the force constants", "known_error": "In our test of r²SCAN near 300 K on 44 crystals that are bonded in three dimensions, it lay typically 13% above single crystals' measured values and 50% above polycrystals', and one in ten was off by a factor of 2. None of those was a metal or a magnet, or held hydrogen."}, "notes": ["The crystal is taken as perfectly ordered, and any mixing of its elements on one kind of site, as in a solid solution, would usually lower the conductivity, and greatly if their masses differ widely.", "The conductivity is a mean over directions, for the perfect lattice as it is at 0 K, whether or not that survives to this temperature.", "The force constants were fitted to the forces in 78 randomly displaced supercells, with Born charges found by perturbation theory with PBEsol+U, on the crystal as relaxed in that, with a U of 3.9 eV on Mn.", "The forces are those of the ferromagnetic state that was calculated, at 0 K. Heat that the spins carry is left out, and so is their scattering of phonons. That scattering would lower the lattice's part, above all where the spins are disordered. In our test at 300 K, MnF₂, MnO and MnTe, and NiO and Fe₂O₃ with a U, came out at 0.7 to 1.4 times their measured conductivities, but Cr₂O₃ at 3.4 times.", "The strongest bonds set the cubic forces' share, which says little of a loosely held atom.", "The carriers' medians are weighted by the heat that each mode carries, and that of the free path needn't be the product of the other two. These medians follow whichever modes still carry the heat, so more scattering can raise them.", "The carriers' speed along a direction is only its part that way, and the figures that name no direction are of the mean.", "Branches are counted from the lowest at each wavevector.", "The phonons' mesh has 405 wavevectors, and a listed mode's share of the heat is that of all its equivalent wavevectors together. The modes nearest Γ also stand for the longer waves that the mesh misses, so their shares, and those of the lowest frequencies, depend on the mesh. The four-phonon rates are sampled at random, so the lifetime and share of a mode that is scattered mostly that way can be far off.", "Tunnelling between branches is in the conductivity, and is left out of the shares of the heat and of the medians.", "An element's sites are numbered in the order in which the structure lists them.", "The heat capacity and the diffusivity too are the vibrations' alone.", "Wavevectors q are in the reciprocal axes of the conventional cell.", "The remaining notes are on the crystal's structure and ground state.", "In our tests on oxides, the gap in r²SCAN with a U missed measured ones by 0.5 eV on average, and was about as often too wide as too narrow.", "r²SCAN+U can choose the wrong magnetic order, or give one to a crystal that really has none."], "values": {"conductivity_W_per_m_K": 9.7, "conductivity_by_axis_W_per_m_K": {"a": 14, "b": 4.4, "c": 10}, "principal_conductivities_W_per_m_K": [4.4, 10, 15], "isotopically_pure_conductivity_W_per_m_K": 9.7, "conductivity_in_100_nm_grains_W_per_m_K": 6.6, "conductivity_by_axis_within_one_100_nm_grain_W_per_m_K": {"a": 9.7, "b": 2.7, "c": 7.0}, "frequency_below_which_heat_is_carried_in_100_nm_grains_cm-1": {"50%": 106, "90%": 248}, "percent_of_heat_by_the_lowest_three_branches_in_100_nm_grains": 57, "lattice_thermal_diffusivity_mm2_per_s": 4.1, "isochoric_heat_capacity_MJ_per_m3_K": 2.36, "heat_carriers": {"median_free_path_nm": 33, "median_speed_km_per_s": 3.7, "median_lifetime_ps": 8.3, "percent_of_heat_capacity_that_carries_half_the_heat": 1.3}, "heat_carriers_along_the_best_direction": {"median_speed_km_per_s": 3.3, "median_lifetime_ps": 7.3, "percent_of_heat_capacity_that_carries_half_the_heat": 1.1}, "heat_carriers_along_the_worst_direction": {"median_speed_km_per_s": 2.2, "median_lifetime_ps": 12, "percent_of_heat_capacity_that_carries_half_the_heat": 0.38}, "frequency_below_which_heat_is_carried_cm-1": {"50%": 81, "90%": 212}, "percent_of_heat_by_frequency_cm-1": {"0 to 50": 22, "50 to 100": 40, "100 to 150": 18, "150 to 200": 9, "200 to 250": 5, "250 to 300": 2, "over 300": 4}, "percent_of_heat_by_branch": {"1": 22, "2": 24, "3": 23, "4": 5, "5": 6, "6": 5, "7 to 54": 15}, "modes_that_carry_the_most_heat": [{"branch": 3, "at": "q = (1/9, 1/9, 0)", "equivalent_wavevectors": 4, "frequency_cm-1": 81, "speed_km_per_s": 7.0, "lifetime_ps": 17, "percent_of_heat": 3.2}, {"branch": 3, "at": "q = (1/9, 0, 0)", "equivalent_wavevectors": 2, "frequency_cm-1": 75, "speed_km_per_s": 7.5, "lifetime_ps": 23, "percent_of_heat": 3.1}, {"branch": 3, "at": "q = (1/9, 0, −1/5)", "equivalent_wavevectors": 2, "frequency_cm-1": 68, "speed_km_per_s": 7.2, "lifetime_ps": 22, "percent_of_heat": 2.6}, {"branch": 3, "at": "q = (1/9, 1/9, −1/5)", "equivalent_wavevectors": 4, "frequency_cm-1": 74, "speed_km_per_s": 6.7, "lifetime_ps": 15, "percent_of_heat": 2.5}, {"branch": 2, "at": "q = (0, 1/9, 1/5)", "equivalent_wavevectors": 4, "frequency_cm-1": 48, "speed_km_per_s": 4.4, "lifetime_ps": 33, "percent_of_heat": 2.4}, {"branch": 2, "at": "q = (0, 0, 1/5)", "equivalent_wavevectors": 2, "frequency_cm-1": 43, "speed_km_per_s": 4.8, "lifetime_ps": 43, "percent_of_heat": 2.3}, {"branch": 2, "at": "q = (0, 1/9, 0)", "equivalent_wavevectors": 2, "frequency_cm-1": 26, "speed_km_per_s": 3.7, "lifetime_ps": 71, "percent_of_heat": 1.8}, {"branch": 1, "at": "q = (0, 1/9, 1/5)", "equivalent_wavevectors": 4, "frequency_cm-1": 31, "speed_km_per_s": 4.3, "lifetime_ps": 24, "percent_of_heat": 1.7}], "heat_capacity_weighted_anharmonic_linewidth_percent_of_frequency": 1.3, "cubic_forces_at_classical_thermal_displacements_percent_of_harmonic": 13, "four_phonon_percent_of_heat_carrying_phonons_scattering": 21, "tunnelling_percent_of_conductivity": 3}, "structure": {"cell": {"a": 4.507, "b": 5.295, "c": 8.779, "beta": 120.33}, "sites": [["Mn", "2a", 0, 0, 0], ["C", "4e", 0.3509, 0.2444, 0.3473], ["O", "4e", 0.0764, 0.2696, 0.3541], ["O", "4e", 0.354, 0.7096, 0.5161], ["O", "4e", 0.3409, 0.1628, 0.208]], "relaxed_in": "r²SCAN+U (U = 1.7 eV on Mn)", "starting_structure": "a calculated one from the Open Quantum Materials Database"}, "ground_state": {"method": "r²SCAN+U", "program": "dft", "energy_above_hull_meV_per_atom": 50, "magnetic_order": "ferromagnetic"}, "notes_on_the_results": {"notes": ["The direction of the lowest principal value lies along b.", "The conductivity would be 31% higher without four-phonon scattering, and 1% lower in the relaxation-time approximation.", "Our own correction for the longest sound waves, which phono3py's mesh samples poorly, gives 14% of the conductivity.", "The grains' walls are taken to scatter every phonon. The conductivity in grains includes 0.30 W/(m K) of tunnelling, which was calculated again with the walls' scattering added to the modes' widths. The values by axis within one grain include tunnelling.", "Tunnelling isn't calculated again for the mean values without four-phonon scattering and with one isotope of each element, but is held at 0.30 W/(m K).", "By the fitted force constants, the lowest optical mode at Γ is 88 cm⁻¹, with 84% of its kinetic energy on O (47% on O3 and 30% on O1) and 16% on C; and the lowest mode of the waves that double the cell, at q = (0, 1/2, 1/2), is 68 cm⁻¹, with 54% of its kinetic energy on O (20% on O2 and 19% on O1) and 37% on Mn. A mode can be low because its atoms are heavy, so these shares needn't show which atom is held most loosely.", "A separate calculation of its harmonic spectrum, by frozen waves, found no imaginary mode at its own wavevectors."]}, "run_times": {"this_property": ["Drawing of randomly displaced supercells: 2 s on 4 vCPUs (Intel Xeon).", "r²SCAN+U single point, 82 runs (spin-polarised): from 9 s (54 atoms, 12 k-points) to 2.5 min (90 atoms, 3×3×3 k-mesh) on 16 vCPUs, summing to 44 min.", "PBEsol+U single point (18 atoms, 60 k-points, spin-polarised): 17 s on 4 vCPUs (Intel Xeon).", "PBEsol+U single point (18 atoms, 192 k-points, spin-polarised): 14 s on 16 vCPUs (Intel Xeon).", "PBEsol+U relaxation (18 atoms, 60 k-points, spin-polarised, 7 steps): 14 s on 16 vCPUs (Intel Xeon).", "PBEsol+U single point with band energies, 3 runs (18 atoms, 192 k-points, spin-polarised): from 13 s (bands at 32 k-points) to 19 s (bands at 121 k-points) on 16 vCPUs (Intel Xeon), summing to 49 s.", "PBEsol+U DFPT permittivity and Born charges with their ground state (18 atoms, 120 k-points, further k-points of its own for the field's response, spin-polarised): 58 s on 16 vCPUs (Intel Xeon).", "phono3py and FourPhonon, phonon Boltzmann transport with three-phonon scattering and randomly sampled four-phonon processes, after a fit of force constants to given forces (18 atoms, 405 three-phonon q-points): 5.5 min on 16 vCPUs (AMD EPYC).", "Together these used 14 vCPU-hours."]}}